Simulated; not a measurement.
{"material": "amorphous SiO₂/largely crystalline HfO₂ with an oxide layer of 50% Ta and 50% Y, at 3.6×10¹⁴ cations/cm²", "family": "thinner and thicker dipole layers between amorphous silica and largely crystalline hafnia", "design": {"dopant": "Y", "codopant": "Ta", "share": 50, "cations": 4}, "added_cations_1e14_per_cm2": {"Ta": 1.81, "Y": 1.81}, "method": "Learned potentials made this structure. NEP89 quenched the two films, and PET-MAD relaxed them, and then, with every mass set to 25 u, melted the middle of the stack at 5000 K, held it at 3200 K for 4.5 ps, cooled it to 1400 K in 9 ps and then to 100 K, and relaxed it. r²SCAN at 500 eV (PAW, Γ point, dipole correction) then relaxed it for up to 12 steps, towards 0.12 eV/Å. Atoms tagged 0 stayed where the potentials put them, and those tagged 2 moved as one body. The undoped stacks' and crystalline oxides' values were calculated beforehand in the DFT code, with the same PAW files. A threshold shift is the vacuum step of a blank, which is the same stack with a layer of HfO₂, less this stack's. The blank's layer has as many cations as this one. What HSE06 adds to the blank is taken from a blank with eight. No cell was tested for whether bonds still join the silica to the hafnia.", "check_against_measurements": "At this dose the method failed its check. With La, Al and Y, mean shifts from the blank were 0.165 V off, where predicting no shift gives 0.166, though the three came out in the measured order. From the stack with no layer, which wasn't the check's zero, they were 0.05 V off. The measured values were interpolated or scaled from other doses, and the other elements and quantities are unchecked at this one. Measured with Ta alone, in other stacks: about +0.1 V from a cap of unknown dose (Sato et al., VLSI Symposium 2008). Measured with Y alone, in other stacks: −0.14 V for 0.1 nm of its oxide, and −0.22 V for 0.7 nm (Zheng et al., IEEE Transactions on Electron Devices, 2022).", "limits": "There is no silicon channel, gate metal or fixed charge, and the layer was put at the interface by hand. The potentials have no explicit long-range electrostatics. PET-MAD's energies favour large dipoles more than r²SCAN's do, so it probably exaggerates differences between layers. The slab's free faces can set its gap. The melt's height is fixed by an assumed volume for each oxide, which the added thickness mostly repeats.", "note": "This is one small glass. Its step scatters from glass to glass by 0.6 to 1.2 V, depending on the layer, so only the mean of many is a prediction. A state's shares are as the DFT code divides it among the atoms, and another division would give other shares.", "zero_of_the_shifts": "The blank only adds HfO₂ to HfO₂, which should shift nothing, yet its vacuum step lies 0.21 ± 0.05 V from that of the stack with no layer, for an unknown cause. So the zero of these shifts is unsure by about that much, and those from the blank were mostly more negative than the measured ones. This layer's mean shift is negative from the blank and positive from the stack with no layer, so the calculation doesn't show which way it moves a threshold.", "threshold_shift_of_all_cells_V": {"mean": -0.13, "standard_error": 0.082, "cells": 127, "mean_from_the_stack_with_no_layer": 0.084}, "r2SCAN": {"vacuum_step_hafnia_less_silica_eV": -1.136, "slab_gap_eV": 4.179, "highest_filled_state_shares": {"Si": 0.0, "O": 0.94, "Hf": 0.06, "Y": 0.0, "Ta": 0.0}, "lowest_empty_state_shares": {"Si": 0.02, "O": 0.4, "Hf": 0.12, "Y": 0.02, "Ta": 0.44}, "threshold_shift_V": -0.304, "largest_force_left_eV_per_angstrom": 0.575, "dopants": {"Ta": {"effective_coordination_number": 4.7, "oxygen_bond_angstrom": 1.92, "share_of_its_oxygens_on_Si": 0.3, "share_of_its_oxygens_on_Hf": 0.6}, "Y": {"effective_coordination_number": 6.51, "oxygen_bond_angstrom": 2.359, "share_of_its_oxygens_on_Si": 0.29, "share_of_its_oxygens_on_Hf": 0.71}}, "Si_O_Si_bridges": 44, "oxygens_on_one_Si": 8, "O_O_bonds": 0}, "structure_from_the_learned_potentials": {"cell_angstrom": [10.5, 10.5, 28.0], "elements": "Si Si Si O O Si O Si O O O O O Si O Si O Si O O O Si O O Si O O O O O Si Si Si O Si Si O Si O O O O Si O Si O O O O O Si Si O O O Si Si O O O Si O O Si O O O O O O O O O O Hf O Hf Hf Hf O O Hf O O O O O O Hf Hf O Hf Hf O O Hf Hf O O Hf Hf Hf O O O Hf O Hf O Hf Hf O O O O O Hf O O Hf O O O O O O O O O O Hf O O O O O Hf O O Hf O O O Hf O O Y O O O Y Ta O O O Ta", "tags": "011111111000010101011101111100100011001111100111110000000001000010010111211122221121122112212122121221212111221211121122111121211211222121222221111111111111", "positions_angstrom": [[6.223, 4.49, 6.583], [6.258, 4.138, 9.771], [8.63, 2.571, 10.742], [1.657, 3.088, 14.047], [0.218, 6.006, 11.936], [1.472, 5.579, 10.942], [0.972, 4.906, 9.537], [0.007, 7.506, 12.506], [9.228, 7.561, 13.436], [4.187, 0.811, 5.932], [7.568, 8.087, 6.034], [6.368, 3.982, 8.111], [7.666, 4.291, 5.835], [4.532, 8.172, 12.374], [9.73, 7.758, 7.515], [5.38, 2.795, 12.372], [4.166, 2.169, 8.127], [7.93, 1.022, 13.131], [9.373, 4.705, 7.77], [8.936, 2.027, 12.257], [3.994, 2.336, 13.204], [3.211, 0.089, 11.449], [4.89, 8.663, 6.388], [3.841, 9.663, 12.64], [7.172, 8.972, 11.87], [5.889, 5.691, 9.923], [1.29, 8.112, 13.394], [7.426, 7.591, 11.008], [3.679, 10.112, 8.226], [10.27, 10.38, 7.243], [7.37, 0.002, 9.396], [9.988, 9.17, 8.257], [6.169, 7.696, 6.843], [6.127, 0.39, 8.408], [6.152, 7.268, 9.992], [2.45, 1.802, 13.494], [9.416, 6.224, 5.486], [9.2, 7.764, 5.981], [9.978, 3.07, 10.08], [2.505, 4.91, 11.981], [2.496, 9.486, 10.621], [0.041, 8.492, 11.209], [1.384, 8.444, 10.277], [8.571, 9.499, 8.934], [10.389, 3.931, 8.782], [4.819, 7.812, 10.813], [8.051, 1.377, 9.843], [7.668, 3.857, 10.531], [2.062, 6.996, 10.376], [6.578, 9.876, 10.653], [9.216, 4.729, 6.139], [3.746, 9.859, 6.606], [6.428, 7.874, 8.467], [5.076, 3.48, 5.978], [2.205, 9.547, 6.066], [0.645, 10.102, 5.91], [0.906, 2.618, 6.24], [0.977, 9.071, 8.877], [0.717, 1.18, 5.438], [5.284, 3.199, 10.75], [3.995, 2.358, 6.506], [5.842, 6.102, 6.545], [2.51, 2.918, 6.114], [4.596, 0.791, 8.889], [4.274, 0.825, 10.477], [0.59, 2.769, 7.86], [10.373, 3.712, 5.564], [2.12, 1.122, 12.054], [10.183, 8.895, 5.215], [8.453, 0.907, 14.656], [6.434, 1.57, 12.699], [6.02, 8.624, 12.983], [9.877, 4.803, 20.963], [6.517, 0.985, 17.008], [8.283, 4.949, 17.554], [2.957, 6.319, 17.332], [1.128, 0.668, 21.256], [6.377, 8.577, 22.353], [2.873, 3.33, 22.355], [6.377, 10.051, 20.964], [4.792, 3.469, 18.734], [9.993, 2.262, 18.631], [6.376, 2.078, 20.77], [1.136, 3.549, 18.873], [4.533, 5.104, 15.262], [4.625, 2.034, 22.728], [1.126, 2.039, 22.728], [4.533, 1.03, 19.14], [6.334, 2.09, 18.648], [9.876, 3.332, 22.356], [2.878, 10.053, 20.97], [10.041, 7.761, 18.721], [6.373, 3.329, 22.355], [8.214, 8.757, 18.257], [1.126, 7.287, 22.729], [9.88, 8.581, 22.357], [2.946, 7.754, 18.702], [2.877, 2.081, 20.77], [3.962, 7.078, 13.408], [4.626, 0.667, 21.255], [4.624, 5.915, 21.249], [8.134, 10.47, 16.915], [6.38, 7.327, 20.766], [4.728, 6.196, 19.173], [8.122, 2.034, 22.727], [8.744, 7.432, 15.324], [8.383, 5.465, 15.609], [2.867, 2.327, 18.749], [8.127, 7.284, 22.722], [1.126, 5.92, 21.253], [6.347, 7.694, 18.707], [1.122, 4.481, 22.782], [7.933, 3.436, 14.375], [1.99, 0.576, 14.546], [2.882, 3.702, 17.124], [4.625, 4.475, 22.776], [1.274, 5.036, 17.354], [1.042, 6.208, 19.108], [9.882, 2.083, 20.772], [2.877, 8.579, 22.355], [1.219, 8.739, 18.507], [8.05, 6.225, 19.112], [7.4, 8.845, 15.746], [8.108, 3.332, 18.726], [8.125, 4.476, 22.778], [4.679, 8.716, 18.417], [9.879, 10.053, 20.969], [8.179, 0.839, 19.064], [9.732, 1.248, 16.877], [6.376, 4.8, 20.963], [2.855, 4.997, 14.005], [10.43, 8.877, 15.713], [4.628, 7.282, 22.722], [2.875, 7.33, 20.768], [9.887, 7.333, 20.769], [3.041, 8.617, 15.761], [8.125, 5.915, 21.251], [1.225, 1.061, 19.078], [2.873, 4.803, 20.967], [8.126, 0.665, 21.256], [4.628, 9.724, 22.78], [8.125, 9.725, 22.781], [1.129, 9.729, 22.785], [4.593, 4.986, 17.426], [1.485, 5.45, 15.252], [10.001, 3.844, 17.004], [9.799, 2.649, 15.058], [6.781, 6.555, 14.326], [6.478, 4.122, 16.734], [6.07, 6.662, 17.031], [5.292, 7.8, 15.255], [6.639, 4.717, 14.781], [8.197, 9.993, 12.568], [5.742, 4.168, 13.126], [9.857, 6.586, 17.119], [1.572, 9.212, 14.895]]}, "structure_after_r2SCAN": {"cell_angstrom": [10.5, 10.5, 28.0], "elements": "Si Si Si O O Si O Si O O O O O Si O Si O Si O O O Si O O Si O O O O O Si Si Si O Si Si O Si O O O O Si O Si O O O O O Si Si O O O Si Si O O O Si O O Si O O O O O O O O O O Hf O Hf Hf Hf O O Hf O O O O O O Hf Hf O Hf Hf O O Hf Hf O O Hf Hf Hf O O O Hf O Hf O Hf Hf O O O O O Hf O O Hf O O O O O O O O O O Hf O O O O O Hf O O Hf O O O Hf O O Y O O O Y Ta O O O Ta", "tags": "011111111000010101011101111100100011001111100111110000000001000010010111211122221121122112212122121221212111221211121122111121211211222121222221111111111111", "positions_angstrom": [[6.223, 4.49, 6.583], [6.28, 4.19, 9.755], [8.632, 2.59, 10.594], [1.317, 3.062, 13.705], [0.515, 6.03, 11.985], [1.638, 5.585, 10.851], [1.003, 4.921, 9.5], [0.269, 7.541, 12.515], [9.464, 7.667, 13.377], [4.187, 0.811, 5.932], [7.568, 8.087, 6.034], [6.368, 3.982, 8.111], [7.666, 4.291, 5.835], [4.602, 8.34, 12.3], [9.73, 7.758, 7.515], [5.37, 2.906, 12.368], [4.166, 2.169, 8.127], [7.947, 1.154, 13.106], [9.373, 4.705, 7.77], [8.882, 1.938, 12.032], [3.883, 2.605, 13.12], [3.219, 0.137, 11.395], [4.89, 8.663, 6.388], [3.85, 9.766, 12.623], [7.249, 9.097, 11.882], [5.933, 5.745, 9.97], [1.495, 8.225, 13.399], [7.461, 7.715, 11.009], [3.679, 10.112, 8.226], [10.27, 10.38, 7.243], [7.422, 0.081, 9.337], [9.988, 9.17, 8.257], [6.169, 7.696, 6.843], [6.127, 0.39, 8.408], [6.208, 7.321, 9.996], [2.357, 1.942, 13.328], [9.416, 6.224, 5.486], [9.2, 7.764, 5.981], [10.032, 3.109, 10.098], [2.805, 4.938, 11.757], [2.606, 9.475, 10.562], [0.199, 8.476, 11.198], [1.49, 8.434, 10.218], [8.571, 9.499, 8.934], [10.389, 3.931, 8.782], [4.894, 7.97, 10.751], [8.116, 1.504, 9.534], [7.707, 3.907, 10.462], [2.187, 6.998, 10.232], [6.736, 10.092, 10.706], [9.216, 4.729, 6.139], [3.746, 9.859, 6.606], [6.428, 7.874, 8.467], [5.076, 3.48, 5.978], [2.205, 9.547, 6.066], [0.645, 10.102, 5.91], [0.906, 2.618, 6.24], [0.977, 9.071, 8.877], [0.717, 1.18, 5.438], [5.329, 3.252, 10.744], [3.995, 2.358, 6.506], [5.842, 6.102, 6.545], [2.51, 2.918, 6.114], [4.596, 0.791, 8.889], [4.327, 0.855, 10.472], [0.59, 2.769, 7.86], [10.373, 3.712, 5.564], [2.122, 1.18, 11.911], [10.183, 8.895, 5.215], [8.649, 1.219, 14.548], [6.388, 1.687, 12.798], [6.047, 8.778, 12.956], [10.487, 5.179, 20.607], [7.02, 1.248, 16.745], [8.777, 5.27, 17.282], [3.539, 6.512, 17.048], [1.738, 1.044, 20.9], [6.987, 8.953, 21.997], [3.483, 3.706, 22.0], [6.987, 10.426, 20.608], [5.344, 3.752, 18.574], [10.552, 2.574, 18.273], [6.986, 2.454, 20.415], [1.765, 3.813, 18.527], [5.092, 5.586, 15.177], [5.235, 2.409, 22.372], [1.737, 2.414, 22.372], [5.132, 1.282, 18.791], [6.932, 2.431, 18.301], [10.487, 3.708, 22.0], [3.488, 10.429, 20.614], [10.605, 8.054, 18.34], [6.984, 3.705, 21.999], [8.776, 9.076, 17.985], [1.737, 7.662, 22.373], [10.49, 8.957, 22.001], [3.48, 8.048, 18.258], [3.487, 2.457, 20.414], [4.082, 7.163, 13.248], [5.237, 1.042, 20.899], [5.234, 6.291, 20.893], [8.657, 10.761, 16.58], [6.99, 7.703, 20.41], [5.364, 6.553, 18.818], [8.733, 2.41, 22.371], [8.911, 7.606, 15.222], [8.878, 5.452, 15.211], [3.468, 2.524, 18.392], [8.738, 7.66, 22.366], [1.736, 6.296, 20.897], [7.023, 8.009, 18.357], [1.733, 4.856, 22.426], [8.007, 3.646, 13.773], [2.227, 0.712, 14.438], [3.55, 3.902, 16.819], [5.235, 4.851, 22.421], [1.875, 5.2, 17.02], [1.608, 6.539, 18.706], [10.493, 2.459, 20.416], [3.488, 8.955, 21.999], [1.781, 9.053, 18.124], [8.71, 6.582, 18.83], [7.622, 9.103, 15.603], [8.66, 3.692, 18.46], [8.735, 4.852, 22.422], [5.313, 8.79, 17.587], [10.489, 10.429, 20.613], [8.772, 1.195, 18.722], [10.205, 1.616, 16.526], [6.986, 5.176, 20.607], [3.525, 5.21, 13.648], [10.574, 9.249, 15.639], [5.238, 7.658, 22.366], [3.486, 7.706, 20.413], [10.498, 7.708, 20.414], [3.238, 8.799, 15.718], [8.736, 6.291, 20.895], [1.793, 1.347, 18.731], [3.484, 5.179, 20.611], [8.737, 1.041, 20.9], [5.239, 10.099, 22.424], [8.735, 10.101, 22.425], [1.739, 10.105, 22.43], [5.156, 5.196, 17.25], [2.154, 5.406, 14.964], [10.523, 4.184, 16.777], [9.927, 3.134, 14.782], [7.133, 6.807, 14.157], [6.952, 4.231, 16.474], [7.09, 6.764, 16.799], [5.583, 8.035, 15.271], [7.0, 4.954, 14.573], [8.21, 10.058, 12.724], [5.598, 4.344, 13.118], [10.234, 6.856, 16.749], [1.77, 9.408, 14.84]]}, "run_times": ["melt and quench of 2 cells with the learned potential PET-MAD, 64 runs (156 atoms): 2,221 to 5,518 s each on 4 vCPUs (AMD EPYC, Intel Xeon).", "r²SCAN relaxation, 127 runs (156 atoms): 96 to 543 s each on 16 vCPUs (AMD EPYC, Intel Xeon).", "HSE06 single point, 4 runs (156 atoms): 345 to 803 s each on 16 vCPUs (AMD EPYC, Intel Xeon)."]}